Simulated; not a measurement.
{"formula": "Ag2B2SeS3", "space_group": "C2", "property": "doping limits", "method": {"name": "r²SCAN supercells of the charged native defects, at one k-point, corrected for their size, and set against HSE06's band edges", "program": "VASP 6.6.1, with our DFT code for the band edges and the permittivity, and pydefect 0.10.1 for the correction", "known_error": "Where two crystals' limits differed by 0.75 eV or more, the one with the lower value had reached the higher measured carrier density in 26 of 26 p-type pairs, mostly against three oxides, and 36 of 47 n-type ones, and in wide gaps the limits can be too hopeful by 0.7 eV or more."}, "notes": ["A limit is the Fermi level at which the first of these native defects costs nothing, and says nothing of whether a dopant dissolves or is shallow.", "The remaining notes are on the crystal's structure and ground state.", "r²SCAN puts Cu's and Ag's filled d levels too high, so such a compound's gap is typically 0.6 to 1.1 eV too narrow, and can close."], "caution": "Some of these results are doubtful; see the notes after them.", "values": {"host_band_gap_eV": 2.75, "p_type_limit_above_valence_band_eV": -0.05, "n_type_limit_below_conduction_band_eV": 1.75, "growth_for_these_limits": "the best for each doping"}, "structure": {"cell": {"a": 10.075, "b": 5.472, "c": 5.699, "beta": 121.21}, "sites": [["Ag", "4c", 0.1391, 0, 0.8991], ["B", "4c", 0.1289, 0.463, 0.3893], ["Se", "2a", 0, 0.6348, 0], ["S", "2b", 0, 0.296, 0.5], ["S", "4c", 0.2593, 0.2235, 0.3529]], "relaxed_in": "r²SCAN", "starting_structure": "a guess, made by putting other elements into a known structure and scaling its cell"}, "ground_state": {"method": "r²SCAN", "program": "our DFT code", "energy_above_hull_meV_per_atom": 83, "magnetic_order": "none"}, "notes_on_the_results": {"notes": ["The limits are from vacancies of Ag, B, Se and S; interstitial Ag, B, Se and S; the antisites S on Ag, S on B, Se on Ag, Se on B, Ag on S, Ag on Se, B on S and B on Se. Net charges are in brackets, with any spin. With its electrons paired, each is taken at its usual charges, or, if it has none, at growing charges of both signs, up to one that is too great for it, and beyond 4 only as far as its ions' full charges lead. Unpaired electrons are tried where one of those states has a level for them. A listed state needn't be the defect's stable one anywhere in the gap, and at a high charge may include carriers that the host traps beside it. The supercell has 48 atoms, and its images lie 9.8 Å apart. There, at one mean-value k-point, away from Γ, VASP relaxed 109 defect structures with PBEsol, and then, with r²SCAN, each defect's best at each charge that it held. A relaxation stops, often at its first step in the second functional, once it is predicted to gain under 4 meV more in the first or 8 meV in the second, and that gain is counted. One that runs out of steps may have up to 50 meV left. The size correction (after Kumagai and Oba) uses a static permittivity of 9.3 to 10.5 by axis.", "Aligned by the mean electrostatic potential, HSE06's valence-band top lies 0.46 eV below r²SCAN's, and its conduction-band bottom 0.12 eV above r²SCAN's, whose gap is 2.17 eV with the supercell's settings. The chemical potentials are bounded by the crystal's competing phases, calculated in our DFT code with r²SCAN at 0 K. Any lower form of its own formula is ignored. These energies put the crystal 83 meV per atom above its competing phases of other formulas, so it is taken as level with them, which narrows the chemical potentials' range or fixes them. No growth is in equilibrium with so unstable a crystal. Its own atoms' chemical potentials are on average 0.08 eV higher than those that are used, and one element's may be many times that, which could shift a limit either way.", "p-type limit: −0.05 eV, counted from the valence-band top into the gap, and so inside the band. Only with the Fermi level there would the Se vacancy (2+) cost nothing. In a gap this wide, the error in that edge leaves it open whether p-type doping is hindered. This is with chemical potentials, counted from the elements at 0 K, of −0.18 eV for Ag, −0.87 eV for B, −0.04 eV for Se and −0.25 eV for S, in equilibrium with solid Ag₂Se from the Materials Project, solid B₂S₃ from our own calculations, solid AgSe₂ (structure by analogy) and solid BS₂. The limit depends on how stable solid AgSe₂ really is, for which only a predicted structure was used.", "In that growth, with the Fermi level at the valence-band top, the formation energies, in the order in which the donors would pin it, are 0.10 eV for the Se vacancy (2+), 0.24 eV for the S vacancy (2+), 1.35 eV for Ag on Se (3+), 1.39 eV for Ag on S (3+), 1.28 eV for Se on Ag (2+, spin 1/2), 2.01 eV for Se on Ag (3+), 1.37 eV for Ag on Se (2+, spin 1/2), 2.14 eV for S on Ag (3+), 1.45 eV for Ag on S (2+, spin 1/2), 1.45 eV for S on Ag (2+, spin 1/2), 2.37 eV for interstitial B (3+), 0.87 eV for Se on Ag (+), 2.75 eV for Se on B (3+), 2.05 eV for Se on B (2+, spin 1/2), 3.10 eV for S on B (3+), 1.05 eV for S on Ag (+), 2.36 eV for interstitial B (2+, spin 1/2), 2.41 eV for S on B (2+, spin 1/2), 1.24 eV for interstitial Ag (+), 1.45 eV for the S vacancy (+, spin 1/2), 1.64 eV for Ag on S (+), 1.65 eV for Se on B (+), 1.69 eV for Ag on Se (+), 2.09 eV for S on B (+, spin 1), 2.92 eV for B on S (+), 2.98 eV for interstitial B (+) and 3.37 eV for B on Se (+). Where a defect costs more at a greater charge, by these energies it never takes that charge with the Fermi level in the gap. For a lower form of interstitial B (3+) there is only a rough estimate from PBEsol, by which it would pin the Fermi level later. Around the Se vacancy (2+), its 2 nearest B (at first 2.12 Å away) move about 0.7 Å outwards.", "n-type limit: 1.75 eV, counted from the conduction-band bottom into the gap. With the Fermi level there, the Ag vacancy (−) costs nothing. This is with chemical potentials, counted from the elements at 0 K, of 0.00 eV for Ag, −0.61 eV for B, −0.40 eV for Se and −0.43 eV for S, in equilibrium with elemental Ag, solid Ag₂Se from the Materials Project, solid B₂S₃ from our own calculations and solid Ag₃BS₃ (structure by analogy).", "In that growth, with the Fermi level at the conduction-band bottom, the formation energies, in the order in which the acceptors would pin it, are −1.75 eV for the Ag vacancy (−), −3.78 eV for the B vacancy (3−), −1.99 eV for the B vacancy (2−, spin 1/2), −0.13 eV for the Se vacancy (3−, spin 1/2), 0.00 eV for B on Se (3−), 0.18 eV for B on S (3−), 0.56 eV for the S vacancy (2−), 0.67 eV for B on Se (2−, spin 1/2), 0.68 eV for B on S (2−, spin 1/2), 0.73 eV for the Se vacancy (2−), 1.74 eV for Ag on Se (3−), 1.83 eV for Ag on S (3−), 1.30 eV for Ag on Se (2−, spin 1/2), 1.46 eV for Ag on S (2−, spin 1/2), 3.12 eV for Ag on S (4−, spin 1/2), 0.97 eV for Ag on Se (−), 1.00 eV for the S vacancy (−, spin 1/2), 1.13 eV for the Se vacancy (−, spin 1/2), 1.42 eV for B on S (−), 3.34 eV for interstitial Se (2−), 1.68 eV for B on Se (−) and 1.75 eV for Ag on S (−). Where a defect costs more at a greater charge, by these energies it never takes that charge with the Fermi level in the gap. For interstitial S (2−), a lower form of interstitial Se (2−), interstitial Se (−) and a lower form of B on S (3−) there is only a rough estimate from PBEsol, by which each would pin the Fermi level later. Around the Ag vacancy (−), its 3 nearest S (at first 2.53 to 2.63 Å away) move about 0.1 Å inwards, and its nearest Se (at first 2.67 Å away) moves about 0.15 Å inwards.", "HSE06 often falls short in a gap this wide. DD-RSH-CAM, a hybrid whose exact exchange follows the crystal's screening in r²SCAN, puts the band edges 3.0 eV apart, by our DFT code and without spin–orbit coupling. With its edges in place of HSE06's, the same defects would give a p-type limit of 0.10 eV and an n-type limit of 1.89 eV. In our tests on four oxides and nitrides, published n-type limits lay within about 0.2 eV of DD-RSH-CAM's, and three p-type ones between the two hybrids'.", "The Se vacancy (+), B on S (3+), B on S (2+), B on Se (3+) and B on Se (2+) are left out, since each doesn't hold that charge here, and takes electrons from the valence band or from distant atoms. Ag on Se (4−) is left out, since it doesn't hold that charge here, and gives electrons to the conduction band or to distant atoms. Whether a defect holds a charge was tested only in PBEsol or r²SCAN, so a state that is left out might be held with the Fermi level between r²SCAN's band edge and HSE06's. The p-type limit lies beyond r²SCAN's own band edge, so such a state could pin the Fermi level sooner. A hole or an electron in a wide orbital that is made of a band's own states is taken to move with that band's edge from r²SCAN to HSE06. The formation energies above include that change, which is 0.91 eV for S on Ag (3+), 0.46 eV for S on Ag (2+, spin 1/2), 0.91 eV for S on B (3+), 0.46 eV for S on B (2+, spin 1/2), 0.91 eV for Se on Ag (3+), 0.46 eV for Se on Ag (2+, spin 1/2), 0.91 eV for Se on B (3+), 0.46 eV for Se on B (2+, spin 1/2), 0.46 eV for the B vacancy (2−, spin 1/2) and 0.12 eV for Ag on S (4−, spin 1/2)."]}, "run_times": {"this_property": ["Our DFT code, r²SCAN single point (8 atoms, 72 k-points): 8 s on 4 vCPUs (Intel Xeon).", "Our DFT code, HSE06 single point with band energies (8 atoms, 75 k-points, bands at 6 k-points): 50 s on 16 vCPUs (Intel Xeon).", "Our DFT code, r²SCAN single point with band energies (8 atoms, 135 k-points, bands at 4 k-points): 12 s on 4 vCPUs (Intel Xeon).", "Our DFT code, r²SCAN DFPT Γ-point phonons, permittivity and Born charges with their ground state (8 atoms, 120 k-points, further k-points of its own for the field's response): 37 s on 16 vCPUs (AMD EPYC).", "pydefect, finite-size charge corrections, 160 runs: 2 to 4 s each on 4 vCPUs, summing to 5.6 min.", "Our DFT code, r²SCAN DFPT permittivity and Born charges with their ground state (8 atoms, 120 k-points, further k-points of its own for the field's response): 18 s on 16 vCPUs (AMD EPYC).", "Our DFT code, RPA@r²SCAN dielectric matrix at one q-point with its ground state (8 atoms, 4 k-points, 1,206 empty bands, 150 eV screening cutoff): 19 s on 16 vCPUs (Intel Xeon).", "Our DFT code, DD-RSH-CAM single point (8 atoms, 75 k-points): 59 s on 16 vCPUs (Intel Xeon).", "Our DFT code, DD-RSH-CAM's screened stand-in single point with band energies (8 atoms, 75 k-points, bands at 6 k-points): 69 s on 16 vCPUs (Intel Xeon).", "Its runs, timed or not, include those on the perfect crystal, and any on an element, but not those behind its hull of competing phases."]}}